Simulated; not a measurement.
{"formula": "Sr2Pt5Ge4", "space_group": "Fmmm", "property": "Bader charges", "method": {"name": "r²SCAN, with Bader's analysis of the density", "program": "our DFT code", "known_error": "In our tests on over 100 crystals, our DFT code's and VASP's mean charges of an element differed by 0.01 e in the median, and by about 0.3 e at most, in perchlorates, where our DFT code's match a calculation with all the electrons."}, "notes": ["Sites are numbered by element in the order of the structure's list, and are given only where an element's atoms differ by 0.05 e or more.", "A Bader charge is not an oxidation state: in a salt it's usually smaller, and in an alloy it also counts how the atoms share the space.", "Our own script averages the atoms' charges, and gives any maximum of the density on a bond between two like atoms of a non-metal or metalloid to those atoms.", "Electrons between the atoms, as in an electride, count as an atom's unless the density has a maximum there.", "The values leave out spin–orbit coupling."], "structure": {"cell": {"a": 5.599, "b": 10.414, "c": 15.157}, "sites": [["Sr", "8i", 0, 0, 0.3671], ["Pt", "4a", 0, 0, 0], ["Pt", "8e", 0.25, 0.25, 0], ["Pt", "8f", 0.25, 0.25, 0.25], ["Ge", "16m", 0, 0.162, 0.1258]], "relaxed_in": "r²SCAN", "starting_structure": "a calculated one from the Alexandria database"}, "values": {"mean_charges_e": {"Sr": 1.47, "Pt": -0.85, "Ge": 0.33}, "charges_of_unlike_sites_e": {"Pt1": -0.79, "Pt2": -0.79, "Pt3": -0.93}, "mean_basin_volumes_Å3": {"Sr": 18.8, "Pt": 23.3, "Ge": 16.7}}, "ground_state": {"method": "r²SCAN", "program": "our DFT code", "energy_above_hull_meV_per_atom": 81, "magnetic_order": "none"}, "run_times": {"this_property": ["Our DFT code, r²SCAN single point with Bader charges (11 atoms, 480 k-points): 24 s on 16 vCPUs (Intel Xeon)."]}}